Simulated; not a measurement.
{"formula": "Y3MgRu2", "space_group": "P4/mmm", "property": "orbital make-up of the electronic states", "method": {"name": "r²SCAN, with Löwdin's projections of the states", "program": "our DFT code", "known_error": "In our tests on 61 crystals, our DFT code and VASP agreed within 0.05 eV on a centre and 1 point on a share nine times in ten, but another choice of orbitals often changes a share by 10 to 60% of itself, and typically moves a centre by 0.1 eV, or by 0.3 for an early metal's d and 0.7 for a metal's p."}, "notes": ["Our DFT code projects the states on free atoms' orbitals, made orthogonal by Löwdin's method, and our own script averages over energy, so counts and shares are approximate.", "A shell's centre is the mean energy of the middle 80% of its filled states, over all its element's atoms, and its marks are the means around their 10% and 90% points. Its count includes its share of the bonds, so a formally empty shell has one too.", "Energies are from the Fermi level, and states are counted down to −12 eV, or −17 for Y 4d. A shell may have gaps between its marks, so its centre is a mean and needn't be a level. Weight in a distant band can pull a mark far out, and the centre too.", "Densities of states are of both spins, and are converged to about 5%, except beside narrow peaks and in dips. Those at the Fermi level are averaged over about 0.1 eV, so beside a steep edge they take in its tail.", "The rest of the states lies in shells that aren't named, such as most elements' outer s, or in no orbital, as between the atoms. Most metals' empty p shells aren't projected on, so their neighbours' counts and shares take in part of that weight.", "The d shell of Y is wide enough to take in part of the neighbours' states, so its weight in the filled states and at the Fermi level can be too high."], "values": {"filled_shells": {"Y 4d": {"electrons_per_atom": 2.1, "centre_eV": -1.78, "lower_mark_eV": -3.1, "upper_mark_eV": -0.4}, "Ru 4d": {"electrons_per_atom": 7.5, "centre_eV": -1.67, "lower_mark_eV": -2.7, "upper_mark_eV": -0.8}}, "states_at_the_fermi_level_per_eV_per_atom": 0.59, "mean_states_per_eV_per_atom_in_ranges_from_the_fermi_level": {"−1.5 to 0 eV": 1.13, "−0.3 to 0 eV": 0.57, "0 to 0.3 eV": 0.55, "0 to 1.5 eV": 0.61}, "shares_at_the_fermi_level_percent": {"Y 4d": 46, "Ru 4d": 21, "the rest": 33}, "states_at_the_fermi_level_per_eV_per_atom_of_its_element": {"Y 4d": 0.55, "Ru 4d": 0.38}}, "structure": {"cell": {"a": 3.426, "c": 11.543}, "sites": [["Y", "1a", 0, 0, 0], ["Y", "2g", 0, 0, 0.2882], ["Mg", "1d", 0.5, 0.5, 0.5], ["Ru", "2h", 0.5, 0.5, 0.1527]], "relaxed_in": "r²SCAN", "starting_structure": "a calculated one, made by putting other elements into a structure from the Materials Project or the Crystallography Open Database and relaxing it with the learned potential PET-OMat"}, "ground_state": {"method": "r²SCAN", "program": "our DFT code", "energy_above_hull_meV_per_atom": 0, "magnetic_order": "none"}, "notes_on_the_results": {"notes": ["Within 1.5 eV of the Fermi level the density of states, per eV and atom and averaged over about 0.1 eV, is highest (1.79) at −1.25 eV. It stays above half of that from −2.93 to −0.63 eV, which reaches beyond those 1.5 eV. Within 1.5 eV of the Fermi level it is lowest (0.36) at +0.60 eV."]}, "run_times": {"this_property": ["Our DFT code, r²SCAN single point with density of states (6 atoms, 300 k-points, 2,166-point k-mesh for the density of states): 31 s on 4 vCPUs (AMD EPYC)."]}}